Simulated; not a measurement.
{"fragment": "Mo(C2H4)F4", "formula": "MoC2H4F4", "face": "Mo(110)", "about": "Part of a network of reactions for the thermal atomic layer deposition of Mo on itself. The slab was cut from the crystal at rev-vdW-DF2's lattice (a = 3.149 Å), and is 6.7 Å thick, with its lowest 50% of atoms held. In rev-vdW-DF2's tests of this slab with Cl, CO and an adatom, a finer k-mesh than the energies' moved an energy of adsorption by up to 0.03 eV (1.5%), a wider cell (where the site was the same) by 0.02 eV (0.8%), and more held layers by 0.02 eV (0.9%), where the percentages are of those energies' mean size. ", "method": "Plane-wave PAW DFT. rev-vdW-DF2 made the structures and vibrations, from starts that learned potentials proposed, and r²SCAN+rVV10, optB88-vdW and RPBE are single points on those structures. optB88-vdW is close kin to rev-vdW-DF2, so their agreement shows little, and RPBE has no dispersion, so it binds large fragments too weakly. A star marks what is adsorbed. Each fragment is alone in its cell on a clean face, where a film that grows is crowded and rough. Energies are electronic, with no zero-point energy unless they say so. The slab is Mo64, with its lowest 32 atoms held, in a cell of 1.12 nm² by 25 Å, with a dipole correction. Its k-mesh is 2×2 shifted for structures and 3×3 for energies, which are extrapolated from a Gaussian smearing of 0.2 eV. Each energy had a search for lower electronic states. rev-vdW-DF2's also tested for a magnet, and the other methods have spin only where it found one. Free molecules and solids were relaxed in rev-vdW-DF2 too, in cells and meshes of their own, and each method has one cutoff for them and the slab. Atoms count as bonded within 1.22 times the sum of their covalent radii plus 0.1 Å, and hollows of different stacking aren't told apart. Wavenumbers are with the slab held still, so by the reduced mass the stretch of a bond to one of its atoms is too low, by up to about half where that atom is much the lighter.", "search": "The learned potential PET-MAD relaxed 112 starts, which were made by docking it at random sites. It then tried 96 changes to the lowest. Another learned potential relaxed 144 more starts. DFT relaxed 5 of the proposed structures.", "known_errors": ["Against 9 binding energies of H, O and small molecules on Ru, Rh and Ir, derived from measurements, the mean absolute error was 0.33 eV (29% of the mean size) in rev-vdW-DF2, 0.49 (43%) in r²SCAN+rVV10, 0.33 (29%) in optB88-vdW and 0.29 (25%) in RPBE. In rev-vdW-DF2, all of them were too strong. RPBE's error is mostly that of NH₃ and two alkanes, which it binds too weakly or not at all. In rev-vdW-DF2, 7 differences between them of over 0.2 eV (0.61 on average) were 25% off, and 100% had the right sign. So rev-vdW-DF2 missed our pass mark (0.2 eV and 25%, with differences under 50% off and 85% right in sign). Trends between faces are barely tested. No measured case had a halogen, a precursor or a large ligand, or was on Mo or a compound.", "In all 26 whole reactions that were checked against tabulated enthalpies (of metal halides, carbonyls and RuO₄), all four methods put the way from the gaseous precursor to the film too far uphill, by a mean 1.6 to 1.9 eV a molecule (47% to 57% of the mean size). Their spread doesn't show this error, and how it's shared among the steps is unknown.", "A random 75 early fragments were searched again, about three times as hard and from another seed. In rev-vdW-DF2 that found a state over 0.1 eV lower (3% of a mean formation energy) in 6 of them, by at most 0.8 eV. The larger ones among them had had about 50 to 65 starts on PET-MAD, where later ones have 112."], "first_starts_that_became_something_else_on_PET-MAD": {"Mo(C2H4)F3* + F*": 38, "Mo(C2H4)F2* + 2 F*": 7, "Mo(CH2CH)F4* + H*": 2, "Mo(C2H4)F* + 3 F*": 1}, "formation_energy_eV": {"reaction": "Mo(solid) + 2 CH4(g) + 4 HF(g) → Mo(C2H4)F4* + 4 H2(g)", "rev-vdW-DF2": -2.92, "r²SCAN+rVV10": -3.38, "optB88-vdW": -3.22, "RPBE": -0.86, "range": "2.52 eV, 97% of their mean size (0.46 eV without RPBE)", "signs": "agree"}, "in_rev-vdW-DF2": {"bonded": "Mo to 4 Mo; C to 3 Mo; H to 1 Mo (×2); C to 1 Mo; F to 1 Mo (×3)", "bonds_to_the_slab_Å": {"Mo1–Mo(s)": [2.57, 2.61, 2.93, 2.94], "C2–Mo(s)": [2.31, 2.32, 2.34], "H3–Mo(s)": [2.1], "H4–Mo(s)": [2.04], "C5–Mo(s)": [2.32], "F9–Mo(s)": [2.12], "F10–Mo(s)": [2.13], "F11–Mo(s)": [2.12]}, "own_bonds_Å": {"C2–H3": 1.14, "C2–H4": 1.15, "Mo1–C5": 2.3, "C2–C5": 1.5, "Mo1–F8": 1.93, "Mo1–F9": 2.09, "Mo1–F10": 2.06, "Mo1–F11": 2.05}, "bader_charge_e": -1.81, "bader_charges_e": {"Mo1": 1.56, "C2": -0.47, "C5": -0.35, "F8": -0.63, "F9": -0.68, "F10": -0.68, "F11": -0.67}, "work_function_eV": {"clean": 4.84, "with_it": 5.43}, "d_band_centre_of_the_bonded_atoms_when_clean_eV": -0.21, "largest_move_of_a_slab_atom_Å": 0.22, "wavenumbers_cm-1": "63 83 110 135 153 165 176 196 223 283 304 310 328 332 371 423 429 445 451 571 616 685 920 1015 1071 1129 1172 1290 1369 2416 2510 2911 2994", "poses_and_their_eV_above_it_on_the_structures_mesh": [["Mo to 4 Mo; C to 3 Mo; H to 1 Mo (×2); C to 1 Mo; F to 1 Mo (×3)", 0.0], ["Mo to 4 Mo; C to 3 Mo; H to 1 Mo; C to 1 Mo; F to 1 Mo (×3)", 0.05], ["Mo to 4 Mo; C to 3 Mo; H to 1 Mo (×2); C to 1 Mo; F to 1 Mo (×3)", 0.19]], "structure_Å": "Mo1 0.00 0.00 2.07; C2 -1.31 -3.16 1.68; H3 -0.44 -3.82 2.04; H4 -2.25 -3.76 1.98; C5 -1.29 -1.86 2.43; H6 -2.28 -1.57 2.83; H7 -0.57 -1.92 3.27; F8 0.09 0.11 4.00; F9 1.02 1.83 2.11; F10 1.70 -1.16 2.26; F11 -1.67 1.18 2.22; Mo(s) -0.97 -1.44 0.18; Mo(s) -1.80 1.23 0.11; Mo(s) 1.80 -1.30 0.14; Mo(s) 0.98 1.33 0.05; Mo(s) 0.07 -3.99 0.01; Mo(s) -2.76 -3.88 0.00"}, "doubts": ["Some of these results are doubtful; see the notes after them."], "notes_on_the_results": {"doubts": ["In DFT 2 of its 5 starts didn't stay whole, and the lowest of those became Mo(C2H4)F3* + F*, so this minimum may be a high and short-lived one, whose energy is no guide to how strongly the face binds it."]}, "run_times": ["a search for a fragment's poses with the learned potential PET-MAD (75 atoms): 535 s on 16 vCPUs (AMD EPYC).", "relaxations with a learned potential, and not DFT (75 atoms): 36 s on one shared H100.", "rev-vdW-DF2 relaxation of a slab, 6 runs (64 to 75 atoms): 29 to 1,007 s each on 16 vCPUs (AMD EPYC, Intel Xeon).", "rev-vdW-DF2 single point on a slab, with a search for lower electronic states, 3 runs (64 to 75 atoms): 20 to 456 s each on 16 vCPUs (AMD EPYC).", "r²SCAN+rVV10 single point on a slab, with a search for lower electronic states, 2 runs (64 to 75 atoms): 166 to 185 s each on 16 vCPUs (AMD EPYC).", "optB88-vdW single point on a slab, with a search for lower electronic states, 2 runs (64 to 75 atoms): 41 to 67 s each on 16 vCPUs (AMD EPYC).", "RPBE single point on a slab, with a search for lower electronic states, 2 runs (64 to 75 atoms): 45 to 99 s each on 16 vCPUs (AMD EPYC, Intel Xeon).", "rev-vdW-DF2 force constants of an adsorbate by finite differences in the DFT code, 2 runs (75 atoms): 375 to 673 s each on 16 vCPUs (AMD EPYC)."]}